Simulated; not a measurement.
{"formula": "Ru2MnGa", "space_group": "Fm-3m", "property": "relaxed structure and ground state", "method": {"name": "rev-vdW-DF2", "program": "VASP 6.6.1", "in_general": "The crystal is relaxed with density functional theory in VASP, a plane-wave PAW code, using rev-vdW-DF2, a nonlocal van der Waals functional, with spin. DFT starts from a learned potential's guess (PET-MAD or PET-OMat) where that lies near the starting structure, and from the starting structure too where the guess goes far. A few collinear magnetic orders are tried wherever a moment survives, and the relaxation keeps the starting symmetry unless such an order lowers it. All this is at 0 K, for perfectly ordered crystals, without zero-point energy, spin–orbit coupling or a Hubbard U. VASP gives the energies, forces and stresses, and our own optimiser moves the atoms and the cell, with the stress corrected for the finite cutoff.", "caveats": ["This functional's exchange is a GGA's, which makes a magnetic insulator's gap far too narrow, or closes it. In our test rev-vdW-DF2 gave NiCl₂ 1.0 eV, where HSE06 gave 4.2."]}, "notes": ["This functional's exchange is a GGA's, which makes a magnetic insulator's gap far too narrow, or closes it. In our test rev-vdW-DF2 gave NiCl₂ 1.0 eV, where HSE06 gave 4.2."], "values": {"volume_Å3_per_atom": 13.2, "density_g_per_cm3": 10.27, "formation_energy_eV_per_atom": -0.225, "band_gap_eV": 0.0, "magnetic_order": "antiferromagnetic", "net_spin_moment_μB_per_formula_unit": 0.0, "largest_atomic_spin_moment_μB": 2.54}, "structure": {"cell": {"a": 5.956}, "sites": [["Ru", "8c", 0.25, 0.25, 0.25], ["Mn", "4a", 0, 0, 0], ["Ga", "4b", 0.5, 0.5, 0.5]], "relaxed_in": "rev-vdW-DF2", "starting_structure": "a calculated one from the Materials Cloud three-dimensional crystals database, as copied in the data set Massive Atomic Diversity", "before_relaxation": {"space_group": "Fm-3m", "cell": {"a": 5.913}, "sites": [["Ru", "8c", 0.25, 0.25, 0.25], ["Mn", "4a", 0, 0, 0], ["Ga", "4b", 0.5, 0.5, 0.5]]}}, "notes_on_the_results": {"notes": ["Relaxed Ru₂MnGa: space group Fm-3m, 4 atoms in the primitive cell, 13.20 Å³ per atom, 10.27 g/cm³", "Neighbours: Ru has 4 Mn at 2.58 Å, 4 Ga at 2.58 Å and 6 Ru at 2.98 Å. Mn has 8 Ru at 2.58 Å and 6 Ga at 2.98 Å. Ga has 8 Ru at 2.58 Å and 6 Mn at 2.98 Å.", "Formation energy: −0.225 eV per atom, from hcp Ru (space group P6_3/mmc), antiferromagnetic γ-Mn (space group I4/mmm, not its usual form) and α-Ga (space group Cmce).", "Magnetism: antiferromagnetic, with no net moment. Spins are opposed in half of the Mn–Mn pairs at 4.21 Å and in all at 5.96 Å. The spins form alternating (111) layers, 3.4 Å apart. The moments within atomic spheres, whose radii are about 0.4 of each atom's shortest bond and so grow with it, are Mn ±2.54 μB.", "This is the lowest state found from eight collinear starts. On the structure relaxed from parallel spins, rougher runs with fewer k-points give the states these energies in meV per Mn, by the share of Mn–Mn pairs that are opposed: this order (half at 4.21 Å and all at 5.96 Å), −40; 2/3 at 4.21 Å and 1/3 at 5.96 Å, −25; 2/3 at 4.21 Å and none at 5.96 Å, −18.8; parallel, 0. With each relaxed and with the full k-points, this state lies 39 meV per Mn below parallel spins. The list leaves out the state without moments, which lies at +865.", "Band gap (rev-vdW-DF2): none, so it is a metal. The density of states at the Fermi level, averaged over about 0.1 eV, is 0.37 per eV per atom."]}, "run_times": {"this_calculation": ["VASP, rev-vdW-DF2 single point, 13 runs: from 15 s (4 atoms, 432 k-points, light settings) to 3.1 min (8 atoms, 500 k-points, spin-polarised) on 16 vCPUs, summing to 13 min.", "VASP, rev-vdW-DF2 single point (16 atoms, 128 k-points, spin-polarised, light settings): 3.2 min on 32 vCPUs (AMD EPYC).", "The learned potential PET-OMat, finite-difference Hessian to precondition DFT's relaxation, 3 runs: from 11 s (8 atoms) to 14 s (4 atoms) on 4 vCPUs (AMD EPYC), summing to 38 s.", "VASP, rev-vdW-DF2 relaxation, 3 runs (spin-polarised, 3 steps): from 85 s (4 atoms, 7×7×7 k-mesh) to 8.1 min (8 atoms, 500 k-points) on 16 vCPUs, summing to 13 min.", "VASP, rev-vdW-DF2 single point with band energies (8 atoms, 500 k-points, bands at 150 k-points, spin-polarised): 6.7 min on 16 vCPUs (AMD EPYC).", "Together these used 11 vCPU-hours."]}}